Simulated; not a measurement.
{"formula": "Zr3GaAl3", "space_group": "C2/m", "property": "Bader charges", "method": {"name": "r²SCAN, with Bader's analysis of the density", "program": "our DFT code", "known_error": "In our tests on over 100 crystals, our DFT code's and VASP's mean charges of an element differed by 0.01 e in the median, and by about 0.3 e at most, in perchlorates, where our DFT code's match a calculation with all the electrons."}, "notes": ["Sites are numbered by element in the order of the structure's list, and are given only where an element's atoms differ by 0.05 e or more.", "A Bader charge is not an oxidation state: in a salt it's usually smaller, and in an alloy it also counts how the atoms share the space.", "Our own script averages the atoms' charges, and gives any maximum of the density on a bond between two like atoms of a non-metal or metalloid to those atoms.", "Electrons between the atoms, as in an electride, count as an atom's unless the density has a maximum there."], "values": {"mean_charges_e": {"Zr": 1.17, "Ga": -2.0, "Al": -0.47}, "charges_of_unlike_sites_e": {"Zr1": 1.18, "Zr2": 1.13, "Zr3": 1.19, "Al1": 0.35, "Al2": -0.96, "Al3": -0.8}, "mean_basin_volumes_Å3": {"Zr": 17.3, "Ga": 24.6, "Al": 18.9}, "electrons_outside_the_atoms_per_formula_unit": 0.11}, "structure": {"cell": {"a": 10.335, "b": 3.961, "c": 13.756, "beta": 108.29}, "sites": [["Zr", "4i", 0.0098, 0, 0.3737], ["Zr", "4i", 0.1113, 0, 0.9246], ["Zr", "4i", 0.2381, 0, 0.229], ["Ga", "4i", 0.2757, 0, 0.625], ["Al", "4i", 0.3652, 0, 0.4599], ["Al", "4i", 0.3888, 0, 0.9247], ["Al", "4i", 0.4898, 0, 0.7771]], "relaxed_in": "r²SCAN", "starting_structure": "a calculated one from the Alexandria database"}, "ground_state": {"method": "r²SCAN", "program": "our DFT code", "energy_above_hull_meV_per_atom": 72, "magnetic_order": "none"}, "notes_on_the_results": {"notes": ["The density has maxima away from the nuclei, whose 0.11 electrons per formula unit belong to no atom."]}, "run_times": {"this_property": ["Our DFT code, r²SCAN single point with Bader charges (14 atoms, 400 k-points): 19 s on 16 vCPUs (AMD EPYC)."]}}